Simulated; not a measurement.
{"stack_from_the_bottom_up": "Rh(111) | 4 atomic planes of Re(0001) | Rh(111)", "subject": "The electrical resistance and the adhesion of a thin crystalline layer between two conductors, as at the floor of a via in a chip's wiring.", "series": ["Conductors on both sides of 4 atomic planes of Re(0001) (what changes is the conductor, and with it the match of the lattices)", "Liners between two crystals of Rh(111) (what changes is the liner, which is one sheet, a film of about 1 nm, or a few such films)"], "method": {"structure": "Plane-wave PAW r²SCAN in our DFT code, at 0 K, with a smooth cutoff centred on 450 eV and no spin–orbit coupling. The slab has 56 atoms and 25 Å², with vacuum beyond it and a dipole correction. Its crystals share one plane lattice, at which each bulk was relaxed along the normal. Each lead's outer planes keep that bulk's spacing, and the upper ones move as one block. The rest was relaxed with 28 k-points in the plane and 0.2 eV of Gaussian smearing, without spin.", "search": "The learned potentials PET-MAD-XS and PET-MAD proposed forms, in 720 relaxations and short anneals. Those varied each crystal's translation and twin, and the number of each lead's atoms at its face (by whole formula units), which come from or go to its bulk. The first, independent searches ended 0.00 and 0.02 J/m² over PET-MAD's lowest, and others went on from their forms, so a lower one may well exist. r²SCAN relaxed 6 forms, and the lowest that kept both leads' crystals whole is given, whose start PET-MAD had put 0.02 J/m² over its own. The faces, their terminations and orientation, and the repeat were chosen, and not searched. The interfaces were kept sharp, so mixing and reaction weren't tried.", "resistance": "Landauer transmission at zero bias between two semi-infinite perfect crystals, from plane-wave PAW DFT in our DFT code, in r²SCAN, PBEsol and LAK (the meta-GGA of Lebeda, Aschebrock and Kümmel), all on one structure. The junction's potential comes from a slab of 96 atoms, with about 15 Å or more of each crystal, k-points that span 38 Å or more, a Gaussian smearing of 0.1 eV and no search for lower electronic states. Each crystal's potential comes from a bulk run of its own. The plane waves fade out smoothly around 450 eV in r²SCAN, 360 eV in PBEsol and 570 eV in LAK. The conductance per area, G, is averaged over the electrons' energies at 300 K, with the atoms at rest, and is summed over 1,478 inequivalent k-points in r²SCAN, which the program refined. With G₁ and G₂ the perfect crystals' ballistic conductances, the specific resistance is 1/G − (1/G₁ + 1/G₂)/2, a formula that takes the arriving electrons' directions to be randomised. 1 fΩ m² is 10⁻¹⁵ Ω m².", "adhesion": "The work of adhesion parts two materials. A bare lead is left with a perfect, pure face, for which any atoms come from or go to its bulk, and a film stays on its other side. The stack has the same layers from both ends, so only its upper side was parted. Each half keeps the stack's plane lattice, and was shaken and relaxed by r²SCAN, with no search for reconstructions. The energies are single points with 66 k-points and 0.15 eV of smearing, extrapolated to none, each with a search for lower electronic states, which tries other magnetic orders in r²SCAN only. PBEsol and RPBE use r²SCAN's structures, scaled evenly to their own mean volume of the two leads."}, "checks_and_errors": {"resistance": "This method missed its lab check. On sharp joins of 27 pairs of elemental metals, the main method differed from the resistances measured in cold, mostly sputtered multilayers by a factor of 1.8 on average, with 16 too high, and several off by over threefold. A magnet counted by a quarter of the sum of its two spins' resistances. Without the 4 pairs that mix most in those samples the mean factor was 1.6. Where two pairs' measurements differ by over 75%, it ordered them rightly 83% of the time. Through a layer of h-BN it was many orders of magnitude under the one measurement, whose transferred sheet may not have been in clean contact. We found no usable measurement for a conducting liner, a residue or a compound's join. As a second code, SIESTA with TBtrans repeated 88 of our smaller junctions in PBEsol, on the same structures and by the same formula. Of those, 53 had a liner or residue, and 81 were drawn at random. It gave no result on 2 more. It hadn't finished 2 more. Our DFT code's whole resistance differed from SIESTA's by a median 1.9%, and by at most 17%.", "adhesion": "Works of adhesion missed our lab check, on 12 similar pairs, nearly all with Cu. Clean cells at 0 K differed from the measurements, most of which were made hot, by 99% of their size on average (10 too high).", "our_tests_of_these_stacks": "In 12 stacks, longer leads with refined k-points moved the resistance by under 4%, but by 9% through graphene. In eight, denser k-points moved the work by under 1%. Relaxing 4 Å more of each lead moved the work by up to 3%, and the resistance by up to 4% in six joins and by 5, 9 and 21% through three crystalline films. In 11 such stacks drawn at random, a search of twice the effort from another seed found a form over 0.01 J/m² lower once, by 0.08 J/m². The match matters more: Mo(001) | TiN(001) | Mo(001) had about three times the resistance and twice the adhesion with Mo[100] along TiN[110], atom for atom, as with their cube axes aligned, at 8:9 cells.", "limits": "The film has no vacancies or grain boundaries, and its atoms are at rest, so it lacks a real film's own resistivity, and its resistance needn't rise with its thickness. A real liner is often amorphous, off its formula or oxidised. A small repeat has no widely spaced misfit dislocations, and fixes the crystals' orientation and strain."}, "layers_in_r²SCAN": {"lower Rh": {"crystal": "fcc", "surface_cells": 4, "principal_strains_in_the_plane_percent": [0.9, 0.9], "strain_along_the_normal_percent": -0.5}, "Re": {"crystal": "hcp", "surface_cells": 4, "principal_strains_in_the_plane_percent": [-1.7, -1.7], "height_from_its_lowest_atom_to_its_highest_A": 6.74, "mean_and_largest_distance_of_an_atom_from_its_crystal's_site_A": [0.01, 0.01], "least_angle_between_its_closest_rows_and_those_of_the_crystal_below_deg": 0}, "upper Rh": {"crystal": "fcc", "surface_cells": 4, "principal_strains_in_the_plane_percent": [0.9, 0.9], "strain_along_the_normal_percent": -0.5, "least_angle_between_its_closest_rows_and_those_of_the_crystal_below_deg": 0, "orientation": "the lower lead's"}, "atoms_added_to_the_lower_and_the_upper_lead's_perfect_face": [0, 0]}, "resistance": {"by_method": {"r²SCAN": {"specific_resistance_fOhm_m2": 1.21, "conductance_per_fOhm_m2": 0.5991, "perfect_crystal's_ballistic_conductance_per_fOhm_m2": 2.19, "percent_of_channels_reflected": 72.6, "program's_estimate_of_the_k_sum's_error_in_the_conductance_percent": 0.8}, "PBEsol": {"specific_resistance_fOhm_m2": 1.15, "conductance_per_fOhm_m2": 0.6224, "perfect_crystal's_ballistic_conductance_per_fOhm_m2": 2.19, "percent_of_channels_reflected": 71.6, "change_in_the_resistance_on_every_other_k_point_percent": 4.7}, "LAK": {"specific_resistance_fOhm_m2": 1.42, "conductance_per_fOhm_m2": 0.5339, "perfect_crystal's_ballistic_conductance_per_fOhm_m2": 2.21, "percent_of_channels_reflected": 75.9, "program's_estimate_of_the_k_sum's_error_in_the_conductance_percent": 0.8}}, "range_across_methods_as_percent_of_their_mean": 21.5, "what_it_adds_to_a_via_of_10_by_10_nm_in_r²SCAN_ohm": 12.1}, "adhesion": {"Re | upper Rh": {"work_of_adhesion_J_m2": {"r²SCAN": 5.64, "PBEsol": 6.04, "RPBE": 4.83}, "work_functions_of_the_parted_faces_in_r²SCAN_eV": {"lower half": 5.11, "upper half": 5.11}}}, "with_copper_for_comparison": {"Cu(111) | 4 atomic planes of Re(0001) | Cu(111)": {"specific_resistance_fOhm_m2": {"r²SCAN": 2.4, "PBEsol": 2.28, "LAK": 2.63}, "work_of_adhesion_J_m2": {"r²SCAN": 3.29, "PBEsol": 3.54, "RPBE": 2.59}}}, "bonds_and_charges_in_r²SCAN": {"lower Rh | Re": {"spacing_of_the_two_first_layers_A": 2.14, "their_ranges_of_heights_A": [0.0, 0.0], "pairs_of_the_two_materials": {"Rh-Re": {"shortest_A": 2.65, "within_3.44_A": {"per_nm2": 47.1, "mean_A": 2.65}}}, "atoms_at_the_interface": {"lower Rh": {"Rh": {"atoms": 4, "mean_bader_charge_e": -0.16, "mean_hirshfeld_moment_muB": -0.01}}, "Re": {"Re": {"atoms": 4, "mean_bader_charge_e": 0.17, "mean_hirshfeld_moment_muB": 0.01}}}}, "Re | upper Rh": {"spacing_of_the_two_first_layers_A": 2.14, "their_ranges_of_heights_A": [0.0, 0.0], "pairs_of_the_two_materials": {"Re-Rh": {"shortest_A": 2.65, "within_3.44_A": {"per_nm2": 47.1, "mean_A": 2.65}}}, "atoms_at_the_interface": {"Re": {"Re": {"atoms": 4, "mean_bader_charge_e": 0.17, "mean_hirshfeld_moment_muB": 0.01}}, "upper Rh": {"Rh": {"atoms": 4, "mean_bader_charge_e": -0.16, "mean_hirshfeld_moment_muB": -0.01}}}}, "the leads' deeper relaxed planes": {"lower Rh": {"Rh": {"atoms": 8, "mean_bader_charge_e": -0.01, "mean_hirshfeld_moment_muB": -0.08}}, "upper Rh": {"Rh": {"atoms": 8, "mean_bader_charge_e": -0.01, "mean_hirshfeld_moment_muB": -0.08}}}, "net_bader_charge_e_per_nm2": {"lower Rh": -3.0, "Re": 6.0, "upper Rh": -3.0}}, "notes": ["r²SCAN found moments of up to 0.4 μB in the stack, 0.4 μB in the lower half and 0.5 μB in the upper half, counting the slab's far faces. The other methods' single points lost them, so those moments may be an artefact of r²SCAN."], "structure": {"about": "The relaxed slab. Its first 8 atoms and its next 8 are perfect crystal, which the lower and the upper lead continue.", "cell_A": [[5.4221, 0.0, 0.0], [-2.711, 4.6957, 0.0], [0.0, 0.0, 42.0]], "atoms_A": [["Rh", 0.0, 3.13, 8.684], ["Rh", 1.356, 0.783, 8.684], ["Rh", 2.711, 3.13, 8.684], ["Rh", 4.067, 0.783, 8.684], ["Rh", -1.356, 3.913, 6.5], ["Rh", 0.0, 1.565, 6.5], ["Rh", 1.356, 3.913, 6.5], ["Rh", 2.711, 1.565, 6.5], ["Rh", 2.714, 1.572, 32.898], ["Rh", 1.358, 3.92, 32.898], ["Rh", 0.003, 1.572, 32.898], ["Rh", -1.353, 3.92, 32.898], ["Rh", 4.069, 0.789, 35.082], ["Rh", 2.714, 3.137, 35.082], ["Rh", 1.358, 0.789, 35.082], ["Rh", 0.003, 3.137, 35.082], ["Rh", 4.067, 0.786, 15.276], ["Rh", 2.711, 3.133, 15.276], ["Rh", 1.356, 0.786, 15.276], ["Rh", 0.0, 3.133, 15.276], ["Rh", 2.71, 1.566, 13.028], ["Rh", 1.355, 3.914, 13.028], ["Rh", -0.001, 1.566, 13.028], ["Rh", -1.356, 3.914, 13.028], ["Rh", 1.358, 2.348, 10.838], ["Rh", 2.714, 0.0, 10.838], ["Rh", -1.353, 2.348, 10.838], ["Rh", 0.003, 0.0, 10.838], ["Re", -1.355, 3.917, 17.419], ["Re", 1.356, 3.917, 17.419], ["Re", 2.712, 1.569, 17.419], ["Re", 0.001, 1.569, 17.419], ["Re", 2.712, 3.133, 19.666], ["Re", 0.001, 3.133, 19.666], ["Re", 1.356, 0.785, 19.666], ["Re", 4.067, 0.785, 19.666], ["Re", -1.354, 3.917, 21.916], ["Re", 1.357, 3.917, 21.916], ["Re", 2.713, 1.57, 21.916], ["Re", 0.002, 1.57, 21.916], ["Re", 2.713, 3.134, 24.163], ["Re", 0.002, 3.134, 24.163], ["Re", 1.357, 0.786, 24.163], ["Re", 4.068, 0.786, 24.163], ["Rh", -1.353, 3.917, 26.306], ["Rh", 0.002, 1.569, 26.306], ["Rh", 1.358, 3.917, 26.306], ["Rh", 2.713, 1.569, 26.306], ["Rh", 0.003, 3.136, 28.554], ["Rh", 1.359, 0.788, 28.554], ["Rh", 2.714, 3.136, 28.554], ["Rh", 4.07, 0.788, 28.554], ["Rh", 1.355, 2.354, 30.744], ["Rh", 2.711, 0.006, 30.744], ["Rh", -1.356, 2.354, 30.744], ["Rh", 0.0, 0.006, 30.744]]}, "run_times": ["r²SCAN relaxation of a bulk crystal, in our DFT code (1 atoms): 4 s on 8 vCPUs (AMD EPYC).", "r²SCAN relaxation of a bulk crystal, in our DFT code (2 atoms): 6 s on 16 vCPUs (AMD EPYC).", "r²SCAN relaxation of the bulk crystals on their common plane lattice, in our DFT code (1 atoms): 26 s on 16 vCPUs (Intel Xeon).", "search for the stack's forms with the learned potentials PET-MAD-XS and PET-MAD, 4 runs (56 atoms): 152 to 254 s each on 16 vCPUs (AMD EPYC).", "r²SCAN relaxation of the stack, in our DFT code, 6 runs (56 atoms): 344 to 1,195 s each on 16 vCPUs (AMD EPYC, Intel Xeon).", "r²SCAN single point, in our DFT code, 4 runs (20 to 56 atoms): 275 to 3,194 s each on 16 vCPUs (AMD EPYC, Intel Xeon).", "r²SCAN relaxation of one of the parted halves, in our DFT code, 3 runs (20 to 36 atoms): 41 to 233 s each on 16 vCPUs (AMD EPYC, Intel Xeon).", "PBEsol relaxation of a bulk crystal, in our DFT code (1 atoms): 9 s on 8 vCPUs (AMD EPYC).", "PBEsol single point, in our DFT code, 3 runs (20 to 56 atoms): 49 to 843 s each on 16 vCPUs (AMD EPYC, AMD EPYC 9R45, Intel Xeon).", "RPBE relaxation of a bulk crystal, in our DFT code (1 atoms): 6 s on 8 vCPUs (AMD EPYC).", "RPBE single point, in our DFT code, 3 runs (20 to 56 atoms): 147 to 451 s each on 16 vCPUs (AMD EPYC).", "r²SCAN transmission in our DFT code, 2 runs (96 atoms): 33 to 98 s each on one H100.", "PBEsol transmission in our DFT code (96 atoms): 30 s on one H100.", "LAK transmission in our DFT code, 2 runs (96 atoms): 43 to 115 s each on one H100."]}